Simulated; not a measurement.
{"formula": "BaIr2P2", "space_group": "P3_221", "property": "spin–orbit splittings at the band edges", "method": {"name": "r²SCAN with spin–orbit coupling", "program": "dft", "known_error": "In our tests on 11 semiconductors with no atom heavier than tellurium, r²SCAN's split-off energies were typically 5% under the measured ones (in Carrier and Wei, arXiv:cond-mat/0403409), while its gaps are usually too narrow, and its spin splittings have had only one test against measurement (Sakano et al., arXiv:1205.3005)."}, "notes": ["The bands, and so the gap, were made self-consistent with spin–orbit coupling, with no atom moved.", "Coordinates of k are in the reciprocal axes of the conventional cell.", "The remaining notes are on the crystal's structure and ground state.", "The ground state's two gaps alone don't show whether spin–orbit coupling has inverted the bands.", "With spin–orbit coupling a gap in r²SCAN is usually too narrow, unless the bands are inverted, so it needn't be nearer the real one than the gap without."], "caution": "Some of these results are doubtful; see the notes after them.", "values": {"r²SCAN_gap_without_the_coupling_eV": 0.24, "r²SCAN_gap_with_the_coupling_eV": 0.13, "valence_top_at": "near k = (0.21, 0, 0.08)", "conduction_bottom_at": "near k = (0, 0.29, 0.21)", "valence_spin_splitting_meV": 93, "conduction_spin_splitting_meV": 150}, "structure": {"cell": {"a": 6.851, "c": 7.23}, "sites": [["Ba", "3a", 0.4052, 0, "2/3"], ["Ir", "3a", 0.8788, 0, "2/3"], ["Ir", "3b", 0.4937, 0, "1/6"], ["P", "6c", 0.1297, 0.7909, 0.0412]], "relaxed_in": "r²SCAN", "starting_structure": "a guess, made by putting other elements into another crystal's structure, and relaxing or resizing it with learned potentials"}, "ground_state": {"method": "r²SCAN", "program": "dft", "energy_above_hull_meV_per_atom": 25, "magnetic_order": "none"}, "notes_on_the_results": {"notes": ["In so narrow a gap the coupling may have inverted the bands, which this calculation doesn't check.", "Without the coupling, neither edge is a threefold level that lies clear of the other bands, so no split-off energy is given.", "Spins at the valence edge: the band's two branches lie 93 meV apart. The edge is a valley away from the k-points at which time reversal makes them meet, so it has no linear coefficient. Of such points the band comes nearest to the edge at Γ, 165 meV lower, near which its branches part by 2αk, with α of 1.36 eV Å along [0 0 1] and 0.41 across it.", "Spins at the conduction edge: the band's two branches lie 147 meV apart. The edge is a valley away from the k-points at which time reversal makes them meet, so it has no linear coefficient. Of such points the band comes nearest to the edge at L, 126 meV higher, near which its branches part by 2αk, with α of 1.49 eV Å roughly along [2 1 0], 0.42 along [0 1 0], and next to nothing at right angles to both.", "The remaining notes are on the crystal's structure and ground state.", "The crystal lies 25 meV per atom above another structure of this formula, one from Alexandria in space group C2/c.", "In r²SCAN, a gap as narrow as this crystal's is often half the real one, or less."]}, "run_times": {"this_property": ["r²SCAN+SOC single point with band energies (15 atoms, 4×4×4 k-mesh, with a search for the band edges over many further k-points): 41 s on 16 vCPUs (AMD EPYC)."]}}